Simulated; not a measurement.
{"formula": "Mg6ZnIn2", "space_group": "P4_2/mnm", "property": "optical response and colour of a metal", "method": {"name": "r²SCAN", "program": "dft", "known_error": "In our tests on 21 metals, its reflectance near 633 nm missed the measured one by 4 percentage points in the median, but by 19 to 28 in copper, TiN and AuAl₂, and in an earlier test by 38 in VN."}, "notes": ["The spectrum is that of independent particles, without local fields or spin–orbit coupling. The free electrons' damping isn't calculated, but taken as 0.1 eV. The transitions between bands are smeared by 0.1 eV, and their lifetimes, which would smooth peaks and dips, are left out.", "A reflectance is a flat surface's at normal incidence, and the colour is that of its mirror reflection in daylight. They and ε are means over polarisations. The film is free-standing and has that mean ε, and the sunlight is AM1.5G. The sphere is far smaller than the wavelength, and a value for a range is a mean over photon energy.", "The lowest plasmon is taken as the first energy at which ε₁ rises through zero with an ε₂ under 2, or under 5 if that zero is sharp. The strongest peak of energy loss can lie far higher. Over 8 eV ε₁ often grazes zero, so the plasmon can be many eV wide, and another zero could have counted. Its energy hasn't been tested against measurement."], "caution": "The crystal's structure or ground state is in some doubt; see the notes after the results.", "structure": {"cell": {"a": 9.252, "c": 4.515}, "sites": [["Mg", "4f", 0.3612, 0.3612, 0], ["Mg", "8i", 0.0156, 0.3248, 0], ["Zn", "2a", 0, 0, 0], ["In", "4g", 0.3122, 0.6878, 0]], "relaxed_in": "r²SCAN", "starting_structure": "a calculated one from the Alexandria database"}, "values": {"unscreened_plasma_energy_of_free_electrons_eV": 6.71, "polarisation_of_plasmon_and_onset": "none, as they are those of the mean ε", "lowest_plasmon_eV": 11.4, "interband_onset_eV": null, "reflectance_percent": {"450 nm": 86, "550 nm": 86, "633 nm": 86, "650 nm": 86}, "permittivity_at_633_nm": {"ε1": -34, "ε2": 17}, "interband_ε2": {"0.5 eV": 118, "0.75 eV": 74, "1 eV": 58, "1.25 eV": 51, "1.5 eV": 36, "2 eV": 15, "3 eV": 4.9, "5 eV": 1.0}, "plasmonic_quality_−ε1/ε2_at_633_nm": 2.0, "colour_CIELAB": {"L*": 94, "a*": 0, "b*": 0, "C*": 0}, "sunlight_absorbed_by_an_opaque_piece_percent": 14, "daylight_through_a_10_nm_film_percent": 17, "width_of_hyperbolic_range_eV": 0.0, "absorption_of_a_small_sphere_in_water_um2_per_um3": {"400 to 700 nm": 5.7, "700 to 1350 nm": 1.6}, "mean_interband_ε2_from_800_to_2500_nm": 62}, "ground_state": {"method": "r²SCAN", "program": "dft", "energy_above_hull_meV_per_atom": 48, "magnetic_order": "none"}, "notes_on_the_results": {"notes": ["The free electrons' plasma energy is 6.71 eV (6.7 across c and 6.8 along c). With the transitions between bands, the lowest plasmon lies at 11.40 eV, where the mean ε₁ rises through zero and ε₂, with the free electrons' part, is 0.13.", "The mean ε₂ of the transitions between bands is already over 1 at 0.3 eV, the lowest energy that is looked at, so no onset is given. A clear window, in which it stays under 1 just above the plasmon, is looked for only where the plasmon lies under 5 eV.", "At 633 nm, depending on the polarisation, it reflects 88% across c and 84% along c, a contrast of 4 points.", "The absorption of a small sphere of it in water has no strong, clear peak between 0.5 and 5 eV, but rises to 160 μm² per μm³ by 5 eV. The sphere's plasmon needs ε₁ near −3.5 and a small ε₂.", "The remaining notes are on the crystal's structure and ground state.", "Another structure of this formula, one from Alexandria in space group P-62m, lies 39 meV per atom below the crystal."]}, "run_times": {"this_property": ["r²SCAN single point with independent-particle optics (18 atoms, 160 k-points, 80-point k-mesh for the optics, 212 bands, k·p interpolation between the k-points): 4.6 min on 4 vCPUs (Intel Xeon)."]}}